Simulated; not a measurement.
{"formula": "Hg5Te4S", "space_group": "R3m", "property": "surface energy and work function", "of": {"face": "(1 1 -2 0)", "termination": "Hg5Te4S, with Hg5Te4S at 2.27 Å beneath it as cut"}, "method": {"name": "r²SCAN+rVV10 on a slab", "program": "dft", "known_error": "In our r²SCAN tests, work functions were 0.2 eV too low on average and up to 0.7 (37 faces of 16 crystals), and five elements' mean surface energies within 21% of measurement; compounds' are untested."}, "notes": ["The surface stress is rough: in our test on one face of a metal, it went from 0.8 to 1.9 N/m with the mesh and the thickness.", "The cut breaks 5.5 Hg–Te (2.80 to 2.81 Å) and 1.4 Hg–S (2.69 Å) bonds per nm², for the two new faces together.", "The slab is bare and stoichiometric. A learned potential (PET-OMat) chose its cut and starting positions, from which r²SCAN+rVV10 relaxed it. A reconstruction may have been missed, and no other thickness was tried.", "The values leave out spin–orbit coupling."], "caution": "Some of these results are doubtful; see the notes after them.", "values": {"surface_energy_J_per_m2": 0.23, "work_function_eV": null, "tensile_surface_stress_averaged_over_directions_N_per_m": 0.4, "outer_atoms_move_out_from_slab_middle_A": {"Hg": {"least": -0.96, "greatest": -0.46}, "Te": 0.33, "S": -0.34}}, "structure": {"cell": {"a": 4.53, "c": 55.433}, "sites": [["Hg", "3a", 0, 0, 0], ["Hg", "3a", 0, 0, 0.1949], ["Hg", "3a", 0, 0, 0.3904], ["Hg", "3a", 0, 0, 0.5973], ["Hg", "3a", 0, 0, 0.7925], ["Te", "3a", 0, 0, 0.1443], ["Te", "3a", 0, 0, 0.5467], ["Te", "3a", 0, 0, 0.742], ["Te", "3a", 0, 0, 0.9489], ["S", "3a", 0, 0, 0.3444]], "relaxed_in": "r²SCAN+rVV10", "starting_structure": "a calculated one from the Alexandria database", "slab": {"atoms": 50, "thickness_A": 11.3, "surface_cell": {"a": 7.85, "b": 18.66, "gamma": 81.9}}}, "ground_state": {"method": "r²SCAN+rVV10", "program": "dft", "energy_above_hull_meV_per_atom": 34, "magnetic_order": "none"}, "notes_on_the_results": {"notes": ["The crystal has next to no gap, but the slab has one of 0.62 eV, and its Fermi level is taken at the middle of that. So its levels are unreliable, and aren't given as values.", "Relaxing moves Hg atoms by up to 1.0 Å, so the values are of a face that has rearranged, and may no longer end as it was cut.", "The atoms of so soft a crystal can stay where the learned potential left them, with forces under the limit, so the outer atoms' moves are unsure.", "The remaining notes are on the crystal's structure and ground state.", "The ground state's bands, in r²SCAN+rVV10, touch or overlap only slightly, and that functional can close a real gap."]}, "run_times": {"this_property": ["The learned potential PET-OMat, first guess at the structure, which DFT may not use (10 atoms): 7 s on 4 vCPUs (AMD EPYC).", "The learned potential PET-OMat, screening and relaxations of candidate slabs, 3 runs (at most 112 atoms): from 25 s (1 face) to 6.3 min (14 faces) on 16 vCPUs (AMD EPYC), summing to 8.9 min.", "r²SCAN+rVV10 relaxation in a fixed cell, 4 runs (cell with vacuum): from 15 s (10 atoms, 64 k-points, 5 steps) to 10 min (60 atoms, 8 k-points, 15 steps) on 16 vCPUs (AMD EPYC), summing to 19 min.", "r²SCAN+rVV10 single point, 6 runs: from 41 s (10 atoms, 576 k-points) to 4.1 min (60 atoms, 18 k-points, cell with vacuum) on 16 vCPUs (AMD EPYC), summing to 15 min.", "r²SCAN+rVV10 single point (10 atoms, 144 k-points, cell with vacuum): 36 s on 4 vCPUs (AMD EPYC).", "r²SCAN+rVV10 single point with band energies, 3 runs (cell with vacuum): from 4.4 min (50 atoms, 21 k-points, bands at 11 k-points) to 5.5 min (60 atoms, 18 k-points, bands at 10 k-points) on 16 vCPUs (AMD EPYC), summing to 15 min.", "Together these used 15 vCPU-hours.", "These runs were for 4 cuts of its faces together."]}}